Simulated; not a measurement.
{"formula": "Cs4Mn3SnBr12", "space_group": "Im-3m", "property": "Bader charges", "method": {"name": "r²SCAN+U+rVV10 (U = 1.7 eV on Mn), with Bader's analysis of the density", "program": "our DFT code", "known_error": "In our tests on over 100 crystals, our DFT code's and VASP's mean charges of an element differed by 0.01 e in the median, and by about 0.3 e at most, in perchlorates, where our DFT code's match a calculation with all the electrons."}, "notes": ["A Bader charge is not an oxidation state: in a salt it's usually smaller, and in an alloy it also counts how the atoms share the space.", "Our own script averages the atoms' charges, and gives any maximum of the density on a bond between two like atoms of a non-metal or metalloid to those atoms.", "The values leave out spin–orbit coupling.", "The remaining notes are on the crystal's structure and ground state.", "In our tests on five chlorides and bromides, the gap in r²SCAN with a U was up to 1.5 eV too narrow.", "r²SCAN+U+rVV10 can choose the wrong magnetic order, or give one to a crystal that really has none."], "values": {"mean_charges_e": {"Cs": 0.86, "Mn": 1.36, "Sn": 1.23, "Br": -0.73}, "mean_basin_volumes_Å3": {"Cs": 38.6, "Mn": 12.3, "Sn": 21.1, "Br": 37.0}}, "structure": {"cell": {"a": 10.952}, "sites": [["Cs", "8c", 0.25, 0.25, 0.25], ["Mn", "6b", 0, 0.5, 0.5], ["Sn", "2a", 0, 0, 0], ["Br", "12d", 0.25, 0, 0.5], ["Br", "12e", 0.262, 0, 0]], "relaxed_in": "r²SCAN+U+rVV10 (U = 1.7 eV on Mn)", "starting_structure": "a calculated one from the Alexandria database"}, "ground_state": {"method": "r²SCAN+U+rVV10", "program": "our DFT code", "energy_above_hull_meV_per_atom": 24, "magnetic_order": "antiferromagnetic"}, "run_times": {"this_property": ["Our DFT code, r²SCAN+U+rVV10 single point with Bader charges (40 atoms, 32 k-points, spin-polarised): 75 s on 16 vCPUs (Intel Xeon)."]}}